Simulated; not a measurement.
{"formula": "NaCrSe2", "space_group": "R-3m", "property": "lattice thermal conductivity", "of": {"temperature_K": 300}, "method": {"name": "the phonons' Boltzmann equation with three-phonon, four-phonon and isotope scattering but none by spins, and wave-like tunnelling between branches, on forces from r²SCAN", "program": "The DFT code, phono3py 4.13 and FourPhonon 1.3, with our own scripts for the force constants", "known_error": "In our test of r²SCAN near 300 K on 44 crystals that are bonded in three dimensions, it lay typically 13% above single crystals' measured values and 50% above polycrystals', and one in ten was off by a factor of 2. None of those was a metal or a magnet, or held hydrogen."}, "notes": ["The conductivity is a mean over directions, for the perfect lattice as it is at 0 K, whether or not that survives to this temperature.", "The force constants were fitted to the forces in 108 randomly displaced supercells, with Born charges found by perturbation theory with PBEsol+U, on the crystal as relaxed in that, with a U of 2.8 eV on Cr.", "The forces are those of the ferromagnetic state that was calculated, at 0 K. Heat that the spins carry is left out, and so is their scattering of phonons. That scattering would lower the lattice's part, above all where the spins are disordered. In our test at 300 K, MnF₂, MnO and MnTe, and NiO and Fe₂O₃ with a U, came out at 0.7 to 1.4 times their measured conductivities, but Cr₂O₃ at 3.4 times.", "The strongest bonds set the cubic forces' share, which says little of a loosely held atom.", "The carriers' medians are weighted by the heat that each mode carries, and that of the free path needn't be the product of the other two. These medians follow whichever modes still carry the heat, so more scattering can raise them.", "The carriers' speed along a direction is only its part that way, and the figures that name no direction are of the mean.", "Branches are counted from the lowest at each wavevector.", "The phonons' mesh has 3,969 wavevectors, and a listed mode's share of the heat is that of all its equivalent wavevectors together. The modes nearest Γ also stand for the longer waves that the mesh misses, so their shares, and those of the lowest frequencies, depend on the mesh. The four-phonon rates are sampled at random, so the lifetime and share of a mode that is scattered mostly that way can be far off.", "Tunnelling between branches is in the conductivity, and is left out of the shares of the heat and of the medians.", "The grains' walls are taken to scatter every phonon. The values by axis within one grain include tunnelling.", "The heat capacity and the diffusivity too are the vibrations' alone.", "Wavevectors q are in the reciprocal axes of the conventional cell.", "The remaining notes are on the crystal's structure and ground state.", "r²SCAN can choose the wrong magnetic order, or give one to a crystal that really has none."], "caution": "The crystal's structure or ground state is in some doubt; see the notes after the results.", "structure": {"cell": {"a": 3.762, "c": 20.287}, "sites": [["Na", "3a", 0, 0, 0], ["Cr", "3b", 0, 0, 0.5], ["Se", "6c", 0, 0, 0.2342]], "relaxed_in": "r²SCAN", "starting_structure": "a measured one from the Crystallography Open Database"}, "values": {"conductivity_W_per_m_K": 7.1, "conductivity_by_axis_W_per_m_K": {"a": 9.2, "b": 9.2, "c": 3.1}, "isotopically_pure_conductivity_W_per_m_K": 7.4, "conductivity_in_100_nm_grains_W_per_m_K": 5.7, "conductivity_by_axis_within_one_100_nm_grain_W_per_m_K": {"a": 7.3, "b": 7.3, "c": 2.5}, "frequency_below_which_heat_is_carried_in_100_nm_grains_cm-1": {"50%": 95, "90%": 161}, "percent_of_heat_by_the_lowest_three_branches_in_100_nm_grains": 76, "lattice_thermal_diffusivity_mm2_per_s": 3.8, "isochoric_heat_capacity_MJ_per_m3_K": 1.89, "heat_carriers": {"median_free_path_nm": 20, "median_speed_km_per_s": 2.2, "median_lifetime_ps": 8.9, "percent_of_heat_capacity_that_carries_half_the_heat": 6.1}, "heat_carriers_along_the_best_direction": {"median_speed_km_per_s": 1.8, "median_lifetime_ps": 9.1, "percent_of_heat_capacity_that_carries_half_the_heat": 3.6}, "heat_carriers_along_the_worst_direction": {"median_speed_km_per_s": 1.1, "median_lifetime_ps": 5.9, "percent_of_heat_capacity_that_carries_half_the_heat": 5.5}, "frequency_below_which_heat_is_carried_cm-1": {"50%": 91, "90%": 155}, "percent_of_heat_by_frequency_cm-1": {"0 to 20": 5, "20 to 40": 6, "40 to 60": 9, "60 to 80": 17, "80 to 100": 25, "100 to 120": 16, "120 to 140": 7, "140 to 160": 7, "160 to 180": 3, "180 to 200": 1, "over 200": 5}, "percent_of_heat_by_branch": {"1": 22, "2": 30, "3": 27, "4": 4, "5": 4, "6": 4, "7 to 12": 8}, "modes_that_carry_the_most_heat": [{"branch": 3, "at": "q = (1/21, 0, 0)", "equivalent_wavevectors": 6, "frequency_cm-1": 24, "speed_km_per_s": 5.0, "lifetime_ps": 37, "percent_of_heat": 1.7}, {"branch": 2, "at": "q = (1/21, 0, 0)", "equivalent_wavevectors": 6, "frequency_cm-1": 15, "speed_km_per_s": 3.1, "lifetime_ps": 76, "percent_of_heat": 1.4}, {"branch": 1, "at": "q = (0, 1/21, 1/3)", "equivalent_wavevectors": 6, "frequency_cm-1": 20, "speed_km_per_s": 2.7, "lifetime_ps": 78, "percent_of_heat": 1.1}, {"branch": 2, "at": "q = (1/21, 0, 1/3)", "equivalent_wavevectors": 6, "frequency_cm-1": 19, "speed_km_per_s": 2.6, "lifetime_ps": 78, "percent_of_heat": 1.0}, {"branch": 3, "at": "q = (2/21, 1/21, 0)", "equivalent_wavevectors": 12, "frequency_cm-1": 63, "speed_km_per_s": 4.6, "lifetime_ps": 14, "percent_of_heat": 0.8}, {"branch": 3, "at": "q = (1/21, 1/7, 1/3)", "equivalent_wavevectors": 12, "frequency_cm-1": 83, "speed_km_per_s": 4.1, "lifetime_ps": 16, "percent_of_heat": 0.6}, {"branch": 1, "at": "q = (1/21, 0, 1/3)", "equivalent_wavevectors": 6, "frequency_cm-1": 18, "speed_km_per_s": 2.4, "lifetime_ps": 57, "percent_of_heat": 0.6}, {"branch": 3, "at": "q = (0, 0, 1/3)", "equivalent_wavevectors": 2, "frequency_cm-1": 22, "speed_km_per_s": 4.0, "lifetime_ps": 45, "percent_of_heat": 0.6}], "heat_capacity_weighted_anharmonic_linewidth_percent_of_frequency": 1.2, "cubic_forces_at_classical_thermal_displacements_percent_of_harmonic": 19, "four_phonon_percent_of_heat_carrying_phonons_scattering": 16, "tunnelling_percent_of_conductivity": 2}, "ground_state": {"method": "r²SCAN", "program": "dft", "energy_above_hull_meV_per_atom": 0, "magnetic_order": "ferromagnetic", "kind_of_order_is_decided_in_this_method": false}, "notes_on_the_results": {"notes": ["The conductivity would be 29% higher without four-phonon scattering, and 4% lower in the relaxation-time approximation.", "Our own correction for the longest sound waves, which phono3py's mesh samples poorly, gives 3% of the conductivity.", "By the fitted force constants, the lowest optical mode at Γ is 131 cm⁻¹, moving the atoms mostly perpendicular to c, with 90% of its kinetic energy on Na; and the lowest mode of the waves that double the cell, at q = (0, 0, 3/2), is 44 cm⁻¹, moving the atoms mostly perpendicular to c, with 74% of its kinetic energy on Se and 26% on Cr. A mode can be low because its atoms are heavy, so these shares needn't show which atom is held most loosely.", "A separate calculation of its harmonic spectrum, by frozen waves, found no imaginary mode at its own wavevectors.", "The remaining notes are on the crystal's structure and ground state.", "The magnetic order is undecided, since the lowest states are too close to rank with confidence.", "The gap depends on the order: in r²SCAN and on the same k-points, another state, with opposed spins and no net moment, has a gap that is 0.25 eV wider.", "Without a U, the gap in r²SCAN of a compound with moments on an open d shell can be several times too narrow."]}, "run_times": {"this_property": ["Drawing of randomly displaced supercells: 1 s on 4 vCPUs (AMD EPYC).", "r²SCAN single point, 84 runs (spin-polarised): from 9 s (32 atoms, 2×2×2 k-mesh) to 40 s (32 atoms, 18 k-points) on 16 vCPUs, summing to 24 min.", "r²SCAN single point, 28 runs (spin-polarised): from 23 s (16 atoms, 18 k-points) to 37 s (28 atoms, 2×2×2 k-mesh) on 4 vCPUs (AMD EPYC), summing to 14 min.", "PBEsol+U single point, 3 runs (4 atoms, spin-polarised): from 5 s (108 k-points) to 9 s (512 k-points) on 4 vCPUs (AMD EPYC), summing to 22 s.", "PBEsol+U relaxation (4 atoms, 256 k-points, spin-polarised, 5 steps): 11 s on 4 vCPUs (AMD EPYC).", "PBEsol+U single point with band energies, 3 runs (4 atoms, 500 k-points, spin-polarised): from 8 s (bands at 11 k-points) to 10 s (bands at 155 k-points) on 4 vCPUs (AMD EPYC), summing to 27 s.", "PBEsol+U DFPT permittivity and Born charges with their ground state (4 atoms, 256 k-points, 500-point k-mesh for the density and further k-points of its own for the field's response, spin-polarised): 2.0 min on 4 vCPUs (AMD EPYC).", "phono3py and FourPhonon, phonon Boltzmann transport with three-phonon scattering and randomly sampled four-phonon processes, after a fit of force constants to given forces (4 atoms, 3,969 three-phonon q-points): 3.5 min on 16 vCPUs (AMD EPYC).", "Together these used 8.6 vCPU-hours."]}}